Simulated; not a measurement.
{"material": "amorphous Nd₂Si₂O₇ on GaN", "family": "amorphous insulators on GaN and silicon carbide", "design": {"channel": "GaN", "host": "Si", "guest": "Nd", "share": 0.5, "nitrogen": 0}, "what": "one cell of amorphous Nd₂Si₂O₇", "formula": "Nd18O63Si18", "method": "Quenched from the melt with the learned potential PET-MAD, which also gave the vibrations, and relaxed with its cell in r²SCAN (our DFT code). The gap with vibrations is from one snapshot, so its difference from the gap at rest is noisy. A gap is at Γ. It passes over one filled level for every 20 anions, and up to as many empty ones that are spread over fewer than ten atoms. The optical permittivity is from r²SCAN in VASP.", "check_against_measurements": {"summary": "Barriers for holes were compared with 18 photoemission values from three groups, mostly of simple oxides on GaN. A change of insulator within one group's values was 0.63 eV off, against 1.03 eV for predicting no change, but among the metal oxides alone it was hardly better than predicting no change. Barriers for electrons failed the same check (1.6 eV off, no better than no change), and oxynitrides, the interface's own dipole and the other properties are unchecked.", "properties": {"barrier for holes": {"bar": "missed, with an error in a change of 0.63 eV, where 0.5 was allowed and predicting no change gives 1.03", "least_change_taken_as_resolved": "0.65 eV"}}, "failed": {"barrier for electrons": "an error in a change of 1.63 eV, against a bar of 0.50 and 1.60 for predicting no change"}}, "known_limit": "Against 12 measured cases on GaN and SiC, ten of this method's conduction edges were within about 0.8 eV, as often high as low. MgO's was about 3 eV too low, and that of an oxide of Al and Ti 1.5 eV too high. So a change in the barrier for electrons between insulators was no better than predicting none. Where our DFT code holds a lanthanide's 4f shell in the core, it uses pslibrary's PAW files with an added f projector. That projector was set by agreement with VASP, so a repeat in VASP isn't wholly independent.", "caveats": ["The learned potential treated Nd as La. DFT has Nd with its 4f shell in the core, so the edges leave out any 4f levels.", "By our own rule, a cell is partly crystallised if its cations' strongest Bragg peak is over half a perfect crystal's. Glassy ones have 0.15 to 0.4 of it, and some lie between.", "The hybrid's gaps of these glasses can miss those of real films by about 2 eV either way. Silica's is 9.9 eV against a measured 8.9 (Afanas'ev and Stesmans, 2000), and MgO's barriers on GaN are 2.3 eV for holes and 0.1 for electrons, against a measured 1.2 and 2.8 (Supardan and colleagues, 2019)."], "quench_ps": 14.1, "partly_crystallised": false, "density_g_cm3": 4.764, "optical_permittivity_zz": 3.111, "gap_ev": {"r2scan": 4.698, "hse06": 5.74, "dielectric_dependent_pbe0": 7.158, "dielectric_dependent_pbe0_with_vibrations": 7.115}, "cations": {"Nd": {"anions_around": 7.056, "median_bond_angstrom": 2.461}, "Si": {"anions_around": 4.0, "median_bond_angstrom": 1.627}}, "largest_force_left_ev_angstrom": 0.044, "structure_from_learned_potential": {"lattice_angstrom": [[11.419, 0.0, 0.0], [0.0, 11.419, 0.0], [0.0, 0.0, 11.419]], "sites_fractional": [["O", 0.2826, 0.1259, 0.1338], ["Nd", 0.2448, 0.0456, 0.4786], ["Nd", 0.4499, 0.3723, 0.9202], ["O", 0.1198, 0.3881, 0.0013], ["O", 0.4282, 0.9443, 0.9191], ["O", 0.9139, 0.2643, 0.0056], ["O", 0.2062, 0.9282, 0.0059], ["Nd", 0.5403, 0.1313, 0.4066], ["O", 0.1999, 0.7982, 0.5104], ["O", 0.4001, 0.1455, 0.5806], ["Si", 0.0228, 0.9806, 0.6892], ["O", 0.0361, 0.8491, 0.122], ["O", 0.0962, 0.4953, 0.399], ["O", 0.642, 0.3529, 0.9851], ["O", 0.8979, 0.5042, 0.0774], ["Nd", 0.417, 0.9502, 0.1259], ["O", 0.7885, 0.8523, 0.0211], ["O", 0.536, 0.3169, 0.5792], ["Si", 0.6665, 0.1455, 0.7921], ["O", 0.8834, 0.6415, 0.2514], ["O", 0.0959, 0.0743, 0.3347], ["Nd", 0.9412, 0.7724, 0.9122], ["O", 0.6712, 0.4603, 0.4716], ["O", 0.5104, 0.7043, 0.7871], ["Si", 0.7744, 0.9287, 0.1407], ["O", 0.6359, 0.9678, 0.4487], ["O", 0.763, 0.2412, 0.7538], ["O", 0.4754, 0.5476, 0.1075], ["Si", 0.8041, 0.5599, 0.1644], ["Si", 0.0453, 0.2047, 0.3713], ["Nd", 0.7078, 0.1924, 0.1069], ["Si", 0.6015, 0.4436, 0.5957], ["O", 0.2816, 0.7763, 0.1445], ["O", 0.2944, 0.4933, 0.2676], ["O", 0.4003, 0.7334, 0.5776], ["O", 0.5317, 0.208, 0.781], ["O", 0.5002, 0.1503, 0.1875], ["Nd", 0.9487, 0.2434, 0.6312], ["O", 0.639, 0.9716, 0.1465], ["O", 0.3494, 0.3217, 0.7306], ["O", 0.025, 0.6557, 0.5586], ["Si", 0.0408, 0.2822, 0.9425], ["Nd", 0.138, 0.5179, 0.8185], ["O", 0.6739, 0.0979, 0.9255], ["Si", 0.879, 0.7596, 0.3322], ["Si", 0.4163, 0.4625, 0.2072], ["Nd", 0.8163, 0.6271, 0.6412], ["O", 0.6503, 0.027, 0.7147], ["Si", 0.6514, 0.4064, 0.3396], ["Si", 0.3719, 0.2109, 0.1998], ["O", 0.3886, 0.3408, 0.1312], ["Nd", 0.3532, 0.7132, 0.9252], ["O", 0.9221, 0.196, 0.4385], ["O", 0.0172, 0.7889, 0.3656], ["Si", 0.05, 0.5137, 0.5305], ["Si", 0.4471, 0.2429, 0.67], ["O", 0.5129, 0.438, 0.3099], ["O", 0.2338, 0.7093, 0.7382], ["O", 0.0018, 0.8846, 0.5784], ["O", 0.0509, 0.2818, 0.2506], ["Si", 0.5696, 0.66, 0.1259], ["Nd", 0.8081, 0.4129, 0.8887], ["O", 0.8105, 0.8578, 0.2593], ["Si", 0.5104, 0.674, 0.6513], ["O", 0.4033, 0.9706, 0.3593], ["Nd", 0.0818, 0.4703, 0.1868], ["O", 0.3297, 0.52, 0.8958], ["Si", 0.162, 0.8075, 0.0751], ["Nd", 0.6275, 0.8869, 0.8845], ["O", 0.8166, 0.7449, 0.4573], ["Nd", 0.5246, 0.8121, 0.4087], ["Nd", 0.2519, 0.0312, 0.8385], ["Nd", 0.7704, 0.922, 0.5866], ["O", 0.7949, 0.7997, 0.7609], ["O", 0.6862, 0.4707, 0.7039], ["O", 0.0612, 0.9133, 0.8055], ["O", 0.3033, 0.924, 0.664], ["Nd", 0.0643, 0.0654, 0.1259], ["O", 0.3488, 0.2342, 0.3384], ["O", 0.1594, 0.4752, 0.6131], ["Si", 0.0596, 0.7804, 0.4997], ["O", 0.9303, 0.5877, 0.8171], ["O", 0.6228, 0.7281, 0.5855], ["O", 0.7012, 0.6188, 0.0855], ["O", 0.5686, 0.6936, 0.2601], ["Nd", 0.2802, 0.3955, 0.4619], ["O", 0.1408, 0.2503, 0.4725], ["O", 0.6695, 0.269, 0.3245], ["O", 0.1386, 0.6966, 0.9829], ["O", 0.5264, 0.7605, 0.0385], ["O", 0.899, 0.0468, 0.6895], ["O", 0.7409, 0.4656, 0.249], ["O", 0.4923, 0.536, 0.6093], ["Si", 0.2795, 0.7896, 0.634], ["O", 0.9303, 0.4536, 0.5719], ["O", 0.1133, 0.1607, 0.9379], ["O", 0.0121, 0.3379, 0.8121], ["O", 0.1182, 0.0796, 0.6548], ["O", 0.8552, 0.0465, 0.1359]]}, "structure_after_r2scan": {"lattice_angstrom": [[11.238, -0.246, 0.21], [-0.246, 11.448, 0.015], [0.21, 0.015, 11.144]], "sites_fractional": [["O", 0.285, 0.1093, 0.1282], ["Nd", 0.2554, 0.0508, 0.4758], ["Nd", 0.4555, 0.3767, 0.9177], ["O", 0.1096, 0.3922, 0.0095], ["O", 0.43, 0.9359, 0.9168], ["O", 0.9013, 0.2654, 0.9952], ["O", 0.2019, 0.9306, 0.0148], ["Nd", 0.5479, 0.1448, 0.3964], ["O", 0.2112, 0.8128, 0.5031], ["O", 0.4022, 0.1882, 0.5627], ["Si", 0.033, 0.9813, 0.6951], ["O", 0.027, 0.8307, 0.1161], ["O", 0.0875, 0.4842, 0.4031], ["O", 0.6447, 0.3535, 0.9761], ["O", 0.8539, 0.4522, 0.1289], ["Nd", 0.4141, 0.9397, 0.1223], ["O", 0.7837, 0.8591, 0.0166], ["O", 0.4523, 0.3869, 0.6723], ["Si", 0.679, 0.1452, 0.7809], ["O", 0.8999, 0.6362, 0.2468], ["O", 0.0993, 0.0515, 0.3378], ["Nd", 0.9389, 0.7748, 0.9112], ["O", 0.6131, 0.3843, 0.4976], ["O", 0.523, 0.7284, 0.7677], ["Si", 0.7672, 0.9233, 0.146], ["O", 0.6686, 0.008, 0.4295], ["O", 0.7847, 0.2421, 0.7469], ["O", 0.4733, 0.5361, 0.0989], ["Si", 0.7882, 0.5546, 0.1964], ["Si", 0.0323, 0.1706, 0.3771], ["Nd", 0.719, 0.2046, 0.0954], ["Si", 0.5742, 0.4569, 0.6195], ["O", 0.2817, 0.7657, 0.1267], ["O", 0.2713, 0.4722, 0.2522], ["O", 0.4211, 0.7682, 0.5532], ["O", 0.5584, 0.2168, 0.75], ["O", 0.5066, 0.1438, 0.1785], ["Nd", 0.9703, 0.2372, 0.6386], ["O", 0.6259, 0.9391, 0.1739], ["O", 0.3394, 0.2282, 0.8029], ["O", 0.0357, 0.6574, 0.5617], ["Si", 0.0389, 0.281, 0.9451], ["Nd", 0.139, 0.5249, 0.824], ["O", 0.6723, 0.0994, 0.9193], ["Si", 0.899, 0.7572, 0.3257], ["Si", 0.4021, 0.4527, 0.1989], ["Nd", 0.8175, 0.6402, 0.644], ["O", 0.6657, 0.026, 0.7032], ["Si", 0.6227, 0.4097, 0.352], ["Si", 0.3757, 0.1979, 0.1917], ["O", 0.3913, 0.3285, 0.122], ["Nd", 0.3606, 0.7154, 0.9095], ["O", 0.9141, 0.1422, 0.4604], ["O", 0.0386, 0.7913, 0.3563], ["Si", 0.05, 0.5128, 0.5402], ["Si", 0.4332, 0.2417, 0.6909], ["O", 0.4838, 0.4369, 0.3178], ["O", 0.254, 0.7177, 0.7254], ["O", 0.012, 0.8895, 0.5775], ["O", 0.0222, 0.2452, 0.2531], ["Si", 0.5605, 0.6581, 0.122], ["Nd", 0.8127, 0.4097, 0.8709], ["O", 0.8125, 0.845, 0.2603], ["Si", 0.5304, 0.7145, 0.6261], ["O", 0.4176, 0.9797, 0.3639], ["Nd", 0.0479, 0.4377, 0.2018], ["O", 0.3328, 0.5202, 0.882], ["Si", 0.1591, 0.7996, 0.0658], ["Nd", 0.6377, 0.889, 0.8706], ["O", 0.8431, 0.7449, 0.4606], ["Nd", 0.5616, 0.8444, 0.3808], ["Nd", 0.2579, 0.0348, 0.8447], ["Nd", 0.7957, 0.9466, 0.5632], ["O", 0.8066, 0.8033, 0.7566], ["O", 0.676, 0.4824, 0.7138], ["O", 0.0705, 0.9099, 0.8096], ["O", 0.3146, 0.9428, 0.6587], ["Nd", 0.0636, 0.0479, 0.1283], ["O", 0.3432, 0.2225, 0.3326], ["O", 0.1631, 0.4711, 0.6153], ["Si", 0.0692, 0.7843, 0.4969], ["O", 0.9247, 0.5893, 0.8261], ["O", 0.6463, 0.7812, 0.5675], ["O", 0.7, 0.6194, 0.1085], ["O", 0.5236, 0.7005, 0.252], ["Nd", 0.2699, 0.388, 0.4466], ["O", 0.1268, 0.2401, 0.4681], ["O", 0.664, 0.2927, 0.2898], ["O", 0.1379, 0.6991, 0.9605], ["O", 0.5355, 0.7472, 0.0164], ["O", 0.9103, 0.0463, 0.7056], ["O", 0.7107, 0.5201, 0.3201], ["O", 0.5287, 0.5805, 0.5737], ["Si", 0.2967, 0.808, 0.622], ["O", 0.9263, 0.4543, 0.5922], ["O", 0.1043, 0.1587, 0.9503], ["O", 0.027, 0.3395, 0.8109], ["O", 0.1315, 0.0848, 0.6603], ["O", 0.8466, 0.0453, 0.1429]]}, "run_times": ["r²SCAN and HSE06 on the channel's crystal in our DFT code (4 atoms): 11 s on 16 vCPUs (Intel Xeon).", "melt, quench and vibrations of the glass with PET-MAD, 6 runs (99 atoms): 1,930 to 2,028 s each on 4 vCPUs (AMD EPYC).", "r²SCAN relaxation of the glass in our DFT code, 6 runs (99 atoms): 196 to 910 s each on 16 vCPUs (Intel Xeon).", "levels of the glass in our DFT code, once with HSE06 and twice with dielectric-dependent PBE0, 6 runs (99 atoms): 244 to 533 s each on 16 vCPUs (Intel Xeon).", "melt and quench of the insulator on the channel with PET-MAD, 10 runs (287 atoms): 905 to 2,246 s each on 16 vCPUs (AMD EPYC, Intel Xeon).", "r²SCAN relaxation of the stack in our DFT code, 10 runs (377 atoms): 560 to 1,309 s each on 16 vCPUs (Intel Xeon)."]}